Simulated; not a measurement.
{"formula": "ZnIn2O4", "space_group": "Pnma", "property": "spin–orbit splittings at the band edges", "method": {"name": "r²SCAN with spin–orbit coupling", "program": "dft", "known_error": "In our tests on 11 semiconductors with no atom heavier than tellurium, r²SCAN's split-off energies were typically 5% under the measured ones (in Carrier and Wei, arXiv:cond-mat/0403409), while its gaps are usually too narrow, and its spin splittings have had only one test against measurement (Sakano et al., arXiv:1205.3005)."}, "notes": ["The bands, and so the gap, were made self-consistent with spin–orbit coupling, with no atom moved.", "The crystal has an inversion, which with time reversal keeps every level twofold, so no band's spins are split.", "Coordinates of k are in the reciprocal axes of the conventional cell.", "The remaining notes are on the crystal's structure and ground state.", "The gap of an oxide of Zn, Cd, In or tetravalent Sn in r²SCAN is often half the real one."], "caution": "The crystal's structure or ground state is in some doubt; see the notes after the results.", "values": {"r²SCAN_gap_without_the_coupling_eV": 1.23, "r²SCAN_gap_with_the_coupling_eV": 1.23, "valence_top_at": "near k = (0, 0.12, 0)", "conduction_bottom_at": "Γ", "valence_spin_splitting_meV": 0, "valence_spin_splitting_coefficient_α_eV_Å": 0, "conduction_spin_splitting_meV": 0, "conduction_spin_splitting_coefficient_α_eV_Å": 0}, "structure": {"cell": {"a": 10.41, "b": 3.284, "c": 10.536}, "sites": [["Zn", "4c", 0.1307, 0.25, 0.0833], ["In", "4c", 0.1115, 0.25, 0.4178], ["In", "4c", 0.139, 0.25, 0.7852], ["O", "4c", 0.0244, 0.25, 0.6132], ["O", "4c", 0.2261, 0.25, 0.2425], ["O", "4c", 0.261, 0.25, 0.9615], ["O", "4c", 0.4591, 0.25, 0.3746]], "relaxed_in": "r²SCAN", "starting_structure": "a calculated one from the Alexandria database"}, "ground_state": {"method": "r²SCAN", "program": "dft", "energy_above_hull_meV_per_atom": 73, "magnetic_order": "none"}, "notes_on_the_results": {"notes": ["Without the coupling, neither edge is a threefold level that lies clear of the other bands, so no split-off energy is given.", "The remaining notes are on the crystal's structure and ground state.", "Another structure of this formula, one from the Materials Project in space group Fd-3m, lies 40 meV per atom below the crystal."]}, "run_times": {"this_property": ["r²SCAN+SOC single point with band energies (28 atoms, 32 k-points, with a search for the band edges over many further k-points): 30 s on 16 vCPUs (AMD EPYC)."]}}